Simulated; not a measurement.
{"series": "Selective deposition: MoCl₅ [molybdenum pentachloride] on a layer of SiMe₂(tBu)(NMe₂) [(tert-butyl)(dimethylamino)dimethylsilane] on each surface", "what_changes": "the surface", "about": "These values are gathered from the members' own records, and the series may have further members that aren't given here. A pair of members is compared in the methods that have both. The methods disagree on it if two put it in opposite orders, each by more than any stated margin, and it's otherwise too close to tell if one is within that margin. Signs are counted likewise. A percentage is null where the mean size is within the margin. Agreement between methods doesn't show that they're right.", "quantities": [{"quantity": "the whole precursor's adsorption energy on the full layer, in eV", "methods_and_checks": ["Plane-wave PAW DFT on slabs in the DFT code. Learned potentials proposed the structures, r²SCAN+rVV10 converged them, and any other method is a single point on those. Energies have no zero-point terms. Each member has the fastest of its searched reactions, by transition-state theory at 250 °C and 10 Pa, so the sort can change along the series. A product can fall back until its by-product leaves, or until a further step uses it up, which is assumed to take a second. An H atom that splits off an arriving molecule on a metal is assumed not to return. The layer is one packing in a small periodic cell, on an ideal slab, and a missing molecule repeats in every cell. A real layer has a range of gaps, and boundaries and dirt, and can spread aside to make room. A co-reactant can also change it, as by hydrolysing a silane's remaining ligands. So these numbers don't say whether a real film grows. No barrier in a layer has been checked against a measurement. Forty cases on layers were searched again, from another seed and with twice the effort. In r²SCAN+rVV10, 76 bound states moved by 0.06 eV on average (5% of the binding), and three were lower by 0.2 to 0.9 eV. 126 reactions' tops moved by 0.15 eV (13% of their mean distance from the gas's level): 12 were lower by 0.2 to 1.3 eV, and 14 higher by 0.2 to 1.0. So the fastest rate at 250 °C moved over a hundredfold on 17 of 75 faces. Both searches share their potentials and their rules for sites, and can miss the same path. These are calculated steps on ideal slabs, and no forecast of whether or where a film grows, even where the methods agree. A rule that we built on such steps called 22 of 50 published cases of selective deposition rightly (44%), where always saying “no selectivity” gets 25."], "members": [{"member": "amorphous SiO₂ with 4.1 OH per nm²", "r²SCAN+rVV10": -0.71, "rev-vdW-DF2": -0.65, "optB88-vdW": -0.95, "HSE06-D3(BJ)": -0.86}, {"member": "bare Mo(110)", "r²SCAN+rVV10": -3.67, "rev-vdW-DF2": -2.74, "optB88-vdW": -3.08}], "agreement": {"margin": 0.1, "all methods": {"on_each_member's_sign": {"agree": 2, "disagree": 0}, "on_each_pair's_order": {"agree": 1, "disagree": 0}}, "rev-vdW-DF2 against r²SCAN+rVV10": {"on_each_member's_sign": {"agree": 2, "disagree": 0}, "on_each_pair's_order": {"agree": 1, "disagree": 0}, "mean_difference": 0.495, "mean_absolute_difference_as_percent_of_the_mean_size": 22.6, "mean_absolute_difference_in_changes_between_members_as_percent_of_their_mean_size": 29.4}, "optB88-vdW against r²SCAN+rVV10": {"on_each_member's_sign": {"agree": 2, "disagree": 0}, "on_each_pair's_order": {"agree": 1, "disagree": 0}, "mean_difference": 0.175, "mean_absolute_difference_as_percent_of_the_mean_size": 18.9, "mean_absolute_difference_in_changes_between_members_as_percent_of_their_mean_size": 28.0}}}, {"quantity": "the whole precursor's adsorption energy on the layer with one molecule missing, in eV", "methods_and_checks": ["Plane-wave PAW DFT on slabs in the DFT code. Learned potentials proposed the structures, r²SCAN+rVV10 converged them, and any other method is a single point on those. Energies have no zero-point terms. Each member has the fastest of its searched reactions, by transition-state theory at 250 °C and 10 Pa, so the sort can change along the series. A product can fall back until its by-product leaves, or until a further step uses it up, which is assumed to take a second. An H atom that splits off an arriving molecule on a metal is assumed not to return. The layer is one packing in a small periodic cell, on an ideal slab, and a missing molecule repeats in every cell. A real layer has a range of gaps, and boundaries and dirt, and can spread aside to make room. A co-reactant can also change it, as by hydrolysing a silane's remaining ligands. So these numbers don't say whether a real film grows. No barrier in a layer has been checked against a measurement. Forty cases on layers were searched again, from another seed and with twice the effort. In r²SCAN+rVV10, 76 bound states moved by 0.06 eV on average (5% of the binding), and three were lower by 0.2 to 0.9 eV. 126 reactions' tops moved by 0.15 eV (13% of their mean distance from the gas's level): 12 were lower by 0.2 to 1.3 eV, and 14 higher by 0.2 to 1.0. So the fastest rate at 250 °C moved over a hundredfold on 17 of 75 faces. Both searches share their potentials and their rules for sites, and can miss the same path. These are calculated steps on ideal slabs, and no forecast of whether or where a film grows, even where the methods agree. A rule that we built on such steps called 22 of 50 published cases of selective deposition rightly (44%), where always saying “no selectivity” gets 25."], "members": [{"member": "amorphous SiO₂ with 4.1 OH per nm²", "r²SCAN+rVV10": -0.78, "rev-vdW-DF2": -0.6, "optB88-vdW": -0.93, "HSE06-D3(BJ)": -0.87}, {"member": "bare Mo(110)", "r²SCAN+rVV10": -7.26, "rev-vdW-DF2": -6.74, "optB88-vdW": -6.74}]}, {"quantity": "the energy of the fastest reaction's top on the layer with one molecule missing, from the reactants, in eV", "methods_and_checks": ["Plane-wave PAW DFT on slabs in the DFT code. Learned potentials proposed the structures, r²SCAN+rVV10 converged them, and any other method is a single point on those. Energies have no zero-point terms. Each member has the fastest of its searched reactions, by transition-state theory at 250 °C and 10 Pa, so the sort can change along the series. A product can fall back until its by-product leaves, or until a further step uses it up, which is assumed to take a second. An H atom that splits off an arriving molecule on a metal is assumed not to return. The layer is one packing in a small periodic cell, on an ideal slab, and a missing molecule repeats in every cell. A real layer has a range of gaps, and boundaries and dirt, and can spread aside to make room. A co-reactant can also change it, as by hydrolysing a silane's remaining ligands. So these numbers don't say whether a real film grows. No barrier in a layer has been checked against a measurement. Forty cases on layers were searched again, from another seed and with twice the effort. In r²SCAN+rVV10, 76 bound states moved by 0.06 eV on average (5% of the binding), and three were lower by 0.2 to 0.9 eV. 126 reactions' tops moved by 0.15 eV (13% of their mean distance from the gas's level): 12 were lower by 0.2 to 1.3 eV, and 14 higher by 0.2 to 1.0. So the fastest rate at 250 °C moved over a hundredfold on 17 of 75 faces. Both searches share their potentials and their rules for sites, and can miss the same path. These are calculated steps on ideal slabs, and no forecast of whether or where a film grows, even where the methods agree. A rule that we built on such steps called 22 of 50 published cases of selective deposition rightly (44%), where always saying “no selectivity” gets 25."], "members": [{"member": "amorphous SiO₂ with 4.1 OH per nm²", "note": "O–H* + MoCl₅ → O–MoCl₄* + HCl.", "r²SCAN+rVV10": 0.12, "rev-vdW-DF2": 0.27, "optB88-vdW": -0.05, "HSE06-D3(BJ)": 0.06}, {"member": "bare Mo(110)", "note": "MoCl₅ → its products* (Mo–Cl parted). It's taken to have no barrier, which DFT didn't test."}]}]}